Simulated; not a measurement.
{"formula": "BaSrAuSi3", "space_group": "Fmmm", "property": "Bader charges", "method": {"name": "r²SCAN, with Bader's analysis of the density", "program": "our DFT code", "known_error": "In our tests on over 100 crystals, our DFT code's and VASP's mean charges of an element differed by 0.01 e in the median, and by about 0.3 e at most, in perchlorates, where our DFT code's match a calculation with all the electrons."}, "notes": ["Sites are numbered by element in the order of the structure's list, and are given only where an element's atoms differ by 0.05 e or more.", "A Bader charge is not an oxidation state: in a salt it's usually smaller, and in an alloy it also counts how the atoms share the space.", "Our own script averages the atoms' charges, and gives any maximum of the density on a bond between two like atoms of a non-metal or metalloid to those atoms.", "Electrons between the atoms, as in an electride, count as an atom's unless the density has a maximum there.", "The values leave out spin–orbit coupling."], "structure": {"cell": {"a": 8.434, "b": 9.691, "c": 14.666}, "sites": [["Ba", "8f", 0.25, 0.25, 0.25], ["Sr", "8h", 0, 0.2466, 0], ["Au", "8i", 0, 0, 0.3368], ["Si", "8i", 0, 0, 0.1618], ["Si", "16n", 0.2449, 0, 0.0803]], "relaxed_in": "r²SCAN", "starting_structure": "a calculated one from the Open Quantum Materials Database"}, "values": {"mean_charges_e": {"Ba": 1.27, "Sr": 1.39, "Au": -1.17, "Si": -0.5}, "charges_of_unlike_sites_e": {"Si1": -0.56, "Si2": -0.46}, "mean_basin_volumes_Å3": {"Ba": 26.4, "Sr": 20.1, "Au": 29.8, "Si": 24.5}}, "ground_state": {"method": "r²SCAN", "program": "our DFT code", "energy_above_hull_meV_per_atom": 18, "magnetic_order": "none"}, "notes_on_the_results": {"notes": ["The remaining notes are on the crystal's structure and ground state.", "Another structure of this formula, one from OQMD in space group Fmmm too but with its atoms arranged differently, lies 12 meV per atom below the crystal."]}, "run_times": {"this_property": ["Our DFT code, r²SCAN single point with Bader charges (12 atoms, 288 k-points): 11 s on 16 vCPUs (AMD EPYC)."]}}